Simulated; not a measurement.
{"formula": "TiTe2", "space_group": "P-3m1", "property": "relaxed structure and ground state", "method": {"name": "RPBE", "program": "dft", "in_general": "The crystal is relaxed with density functional theory in a plane-wave PAW code, using RPBE, a GGA functional, with spin. DFT starts from a learned potential's guess (PET-MAD or PET-OMat) where that lies near the starting structure, and from the starting structure too where the guess goes far. A few collinear magnetic orders are tried wherever a moment survives, and the relaxation keeps the starting symmetry unless such an order lowers it. All this is at 0 K, for perfectly ordered crystals, without zero-point energy, spin–orbit coupling, a Hubbard U or long-range dispersion forces."}, "caution": "Some of these results are doubtful; see the notes after them.", "structure": {"cell": {"a": 3.811, "c": 9.18}, "sites": [["Ti", "1a", 0, 0, 0], ["Te", "2d", "1/3", "2/3", 0.1895]], "relaxed_in": "RPBE", "starting_structure": "a measured one from the Crystallography Open Database", "before_relaxation": {"space_group": "P-3m1", "cell": {"a": 3.777, "c": 6.498}, "sites": [["Ti", "1a", 0, 0, 0], ["Te", "2d", "1/3", "2/3", 0.2628]]}}, "values": {"volume_Å3_per_atom": 38.49, "density_g_per_cm3": 4.36, "formation_energy_eV_per_atom": -0.707, "band_gap_eV": 0.0, "magnetic_order": "none"}, "measured": ["Measured at an unlisted temperature: a = 3.777 Å and c = 6.498 Å (Arnaud and Chevreton, Journal of Solid State Chemistry, 1981; COD 1008063). The relaxed volume is 43.8% larger. In the measured cell, the relaxed fractional coordinates put the farthest atom 0.48 Å from its measured place."], "notes_on_the_results": {"notes": ["Relaxed TiTe₂: space group P-3m1, 3 atoms in the primitive cell, 38.49 Å³ per atom, 4.36 g/cm³", "Neighbours: Ti has 6 Te at 2.80 Å [TiTe₆ octahedron, angles 86 to 94°]. Te has 3 Ti at 2.80 Å. The shortest Ti–Ti distance is 3.81 Å.", "The strongest bonds, judged by their lengths, form layers, and the shortest contact between those is Te–Te at 6.11 Å.", "DFT ends in this structure from a learned potential's guess, which lay near the starting structure.", "Formation energy: −0.707 eV per atom, from hcp Ti (space group P6_3/mmc) and trigonal Te (space group P3_121).", "Magnetism: no moments. No lower state came from starting with parallel or opposed spins.", "Band gap (RPBE): none, so it is a metal. The density of states at the Fermi level, averaged over about 0.1 eV, is 0.50 per eV per atom."], "on_the_method": {"caveats": ["Its layers, chains or molecules are all but unbound in this functional, so its volume probably depends on where the relaxation stopped."]}}, "run_times": {"this_calculation": ["RPBE single point, 9 runs: from 4 s (3 atoms, 144 k-points, spin-polarised) to 18 s (6 atoms, 200 k-points, spin-polarised, light settings) on 4 vCPUs, summing to 91 s.", "RPBE relaxation, 3 runs (3 atoms): from 14 s (400 k-points, 6 steps) to 35 s (1,944 k-points, 5 steps) on 4 vCPUs, summing to 64 s.", "RPBE single point with band energies (3 atoms, 500 k-points, bands at 235 k-points): 10 s on 4 vCPUs (Intel Xeon).", "Together these used 11 vCPU-minutes."]}}